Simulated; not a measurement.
{"formula": "Fe2IrPt2", "space_group": "Immm", "property": "magnetic ground state among collinear orders", "method": {"name": "r²SCAN", "program": "dft", "known_error": "On metals of V to Ni other than oxides and halides in our tests, it told rightly whether a magnet has a net moment or is an antiferromagnet in 82 of 96, made strong magnets' net moments 14% too large on average, and gave moments to 13 of 22 that have no magnetic order. Its competing phases and elements may have used any of our builds. Put on one zero, their energies agreed within 0.13 meV per atom in nine of ten, but about one magnetic run in fifty ended in another state."}, "notes": ["The moments are spins alone, and a site's is that within a sphere whose radius is about 0.4 of its atom's shortest bond.", "The values with spin–orbit coupling rest on a further run, with no atom moved and the spins started along c. All the others leave it out.", "r²SCAN puts the magnetic metals Cr, Fe and Co too low in energy beside many of their compounds, so one that has been made can seem unstable, most of all where that element is among its competing phases.", "Plain r²SCAN's moments in the antiferromagnetic metals that we tested were about right where the measured ones are large, but 1 to 2 μB too high where those are about 2 μB or less. Plain r²SCAN also gives moments, small or large, to many metals that have no magnetic order."], "caution": "Some of these results are doubtful; see the notes after them.", "structure": {"cell": {"a": 2.786, "b": 3.558, "c": 14.169}, "sites": [["Fe", "4i", 0, 0, 0.4027], ["Ir", "2a", 0, 0, 0], ["Pt", "4i", 0, 0, 0.1918]], "relaxed_in": "r²SCAN", "starting_structure": "a calculated one from the Alexandria database"}, "values": {"magnetic_order": "antiferromagnetic", "kind_of_order_is_decided_in_this_method": true, "net_moment_μB_per_formula_unit": 0.0, "site_moments_μB": {"Fe": [3.33, -3.33], "Pt": [0.22, -0.22]}, "with_spin_orbit": {"sizes_of_spin_moments_μB": {"Fe": 3.32, "Pt": 0.21}}, "without_it_on_the_same_k_points": {"sizes_of_spin_moments_μB": {"Fe": 3.34, "Pt": 0.22}}, "list_of_orders": [{"order": "the ground state's order (spins opposed in none of the Fe–Fe pairs at 2.80 Å, all at 2.82 Å, none at 3.54 Å and none at 4.87 Å)", "energy_meV_per_magnetic_atom": -66}, {"order": "spins opposed in all of the Fe–Fe pairs at 2.80 Å, none at 2.82 Å, none at 3.54 Å and half at 4.87 Å", "energy_meV_per_magnetic_atom": -32}, {"order": "spins opposed in none of the Fe–Fe pairs at 2.80 Å, all at 2.82 Å, none at 3.54 Å and all at 4.87 Å", "energy_meV_per_magnetic_atom": -8.4}, {"order": "spins opposed in all of the Fe–Fe pairs at 2.80 Å, all at 2.82 Å, all at 3.54 Å and half at 4.87 Å", "energy_meV_per_magnetic_atom": -4.6}, {"order": "parallel spins", "energy_meV_per_magnetic_atom": 0}]}, "ground_state": {"method": "r²SCAN", "program": "dft", "energy_above_hull_meV_per_atom": 56}, "notes_on_the_results": {"notes": ["By their coarse meshes of k-points, the list's energies can be several meV off.", "Spins are opposed in all of the Fe–Fe pairs at 2.76 Å and in none at 2.79 Å. The spins form (001) layers 2.8 to 4.3 Å apart, two up and two down.", "This is the lowest state found from 12 collinear starts. The list's distances and energies, per Fe, are from rougher runs with fewer k-points, on the structure relaxed from parallel spins. With the two compared states relaxed and with the full k-points, this state lies 72 meV per Fe below parallel spins. The list leaves out further states, from +11.9 up."]}}